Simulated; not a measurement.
{"material": "amorphous SiO₂/largely crystalline HfO₂ with an oxide layer of Ba, at 10.9×10¹⁴ cations/cm²", "family": "thinner and thicker dipole layers between amorphous silica and largely crystalline hafnia", "design": {"dopant": "Ba", "codopant": null, "share": 50, "cations": 12}, "added_cations_1e14_per_cm2": {"Ba": 10.88}, "method": "Learned potentials made this structure. NEP89 quenched the two films, and PET-MAD relaxed them, and then, with every mass set to 25 u, melted the middle of the stack at 5000 K, held it at 3200 K for 4.5 ps, cooled it to 1400 K in 9 ps and then to 100 K, and relaxed it. r²SCAN at 500 eV (PAW, Γ point, dipole correction) then relaxed it for up to 12 steps, towards 0.12 eV/Å. Atoms tagged 0 stayed where the potentials put them, and those tagged 2 moved as one body. The undoped stacks' and crystalline oxides' values were calculated beforehand in the DFT code, with the same PAW files. A threshold shift is the vacuum step of a blank, which is the same stack with a layer of HfO₂, less this stack's. The blank's layer has as many cations as this one. What HSE06 adds to the blank is taken from a blank with eight. No cell was tested for whether bonds still join the silica to the hafnia.", "check_against_measurements": "At this dose the method failed its check. With La, Al and Y, mean shifts from the blank were 0.37 V off, where predicting no shift gives 0.29, though the three came out in the measured order. From the stack with no layer, which wasn't the check's zero, they were 0.20 V off. The measured values were interpolated or scaled from other doses, and the other elements and quantities are unchecked at this one. No measured shift was compared for Ba.", "limits": "There is no silicon channel, gate metal or fixed charge, and the layer was put at the interface by hand. The potentials have no explicit long-range electrostatics. PET-MAD's energies favour large dipoles more than r²SCAN's do, so it probably exaggerates differences between layers. The slab's free faces can set its gap. The melt's height is fixed by an assumed volume for each oxide, which the added thickness mostly repeats.", "note": "This is one small glass. Its step scatters from glass to glass by 0.6 to 1.2 V, depending on the layer, so only the mean of many is a prediction. A state's shares are as the DFT code divides it among the atoms, and another division would give other shares.", "zero_of_the_shifts": "The blank only adds HfO₂ to HfO₂, which should shift nothing, yet its vacuum step lies 0.41 ± 0.05 V from that of the stack with no layer, for an unknown cause. So the zero of these shifts is unsure by about that much, and those from the blank were mostly more negative than the measured ones.", "threshold_shift_of_all_cells_V": {"mean": -1.905, "standard_error": 0.092, "cells": 128, "mean_from_the_stack_with_no_layer": -1.495}, "r2SCAN": {"vacuum_step_hafnia_less_silica_eV": 0.532, "slab_gap_eV": 3.105, "highest_filled_state_shares": {"O": 0.96, "Si": 0.0, "Hf": 0.04, "Ba": 0.0}, "lowest_empty_state_shares": {"O": 0.46, "Si": 0.04, "Hf": 0.01, "Ba": 0.49}, "threshold_shift_V": -1.768, "largest_force_left_eV_per_angstrom": 0.068, "dopants": {"Ba": {"effective_coordination_number": 5.14, "oxygen_bond_angstrom": 2.675, "share_of_its_oxygens_on_Si": 0.28, "share_of_its_oxygens_on_Hf": 0.7}}, "Si_O_Si_bridges": 44, "oxygens_on_one_Si": 8, "O_O_bonds": 0}, "structure_from_the_learned_potentials": {"cell_angstrom": [10.5, 10.5, 31.0], "elements": "O Si O O Si Si O O O O O Si O Si O Si O O Si O O O O Si Si O Si O Si O Si O O O Si Si O O Si O O O Si O Si O Si Si Si O O O Si Si O O O Si O O O O O O O Si O O O O O O O O O Hf Hf O O O O O O O O Hf O O O O O O O Hf O O O O O O Hf Hf O O O O Hf O Hf Hf O O O Hf Hf O O O O Hf O O O Hf O Hf O O O Hf Hf Hf O Hf O Hf O Hf Hf Hf Hf O O Hf O O O Ba Ba O Ba O O O O Ba Ba Ba Ba O O O Ba Ba O Ba Ba Ba", "tags": "100000110010011000101101101111001010101110010001001100001110001000001010212211122222122112221212211112211111122111121221112122222222221111221111111111111111111111111111", "positions_angstrom": [[8.288, 9.5, 9.479], [5.124, 1.172, 6.071], [5.323, 3.706, 8.409], [8.865, 1.651, 5.774], [7.66, 2.62, 6.292], [10.136, 1.412, 6.744], [8.222, 1.652, 12.276], [3.046, 2.654, 11.672], [8.237, 4.099, 6.04], [4.528, 6.225, 8.415], [10.11, 9.384, 11.576], [8.641, 9.618, 7.9], [7.549, 8.554, 5.049], [3.23, 1.064, 11.69], [1.614, 9.403, 10.013], [0.167, 6.698, 8.435], [8.772, 8.165, 7.198], [3.753, 8.69, 8.876], [2.904, 9.983, 9.207], [9.89, 0.076, 7.622], [0.94, 3.41, 10.078], [4.391, 0.66, 12.728], [0.75, 8.021, 7.638], [9.667, 7.826, 11.271], [0.693, 10.392, 10.907], [2.434, 0.303, 7.934], [7.151, 8.837, 10.453], [8.046, 7.785, 11.351], [2.257, 3.894, 10.914], [3.295, 4.468, 9.816], [5.025, 7.752, 8.459], [9.002, 6.321, 5.23], [6.389, 1.885, 10.129], [10.246, 2.674, 7.772], [7.552, 2.565, 11.118], [6.013, 2.256, 8.605], [7.184, 0.166, 19.415], [3.163, 4.462, 7.011], [10.227, 2.552, 9.45], [1.834, 4.864, 12.089], [6.398, 9.845, 11.424], [3.552, 1.296, 5.69], [1.809, 5.321, 6.709], [1.72, 0.456, 12.061], [9.44, 5.14, 6.258], [1.423, 5.681, 8.262], [2.34, 0.419, 6.324], [10.265, 7.329, 14.172], [8.935, 7.883, 5.59], [7.305, 10.165, 7.176], [3.634, 0.5, 10.226], [6.979, 3.881, 11.829], [4.047, 4.688, 8.403], [1.264, 8.144, 6.089], [5.156, 1.198, 7.708], [0.493, 4.634, 5.989], [6.151, 7.934, 9.584], [5.545, 9.928, 12.861], [8.851, 3.045, 10.13], [9.471, 5.82, 7.736], [0.996, 1.225, 5.919], [10.416, 8.448, 5.186], [10.237, 6.936, 12.471], [2.024, 6.709, 5.843], [6.22, 2.295, 5.58], [6.49, 9.203, 6.128], [7.465, 2.416, 7.897], [5.609, 8.139, 6.983], [10.25, 7.158, 9.918], [2.268, 9.375, 5.802], [0.037, 1.044, 10.02], [5.518, 10.246, 5.393], [4.498, 4.996, 25.901], [1.255, 4.552, 17.298], [6.982, 10.245, 24.134], [8.457, 3.245, 25.52], [7.124, 6.779, 21.67], [6.064, 8.452, 22.296], [1.294, 3.76, 19.971], [1.732, 3.242, 24.135], [4.5, 8.494, 25.898], [6.979, 3.246, 24.138], [9.704, 3.254, 23.933], [4.5, 1.495, 25.898], [0.764, 5.014, 22.317], [5.867, 4.996, 24.428], [4.457, 10.247, 23.941], [4.862, 10.096, 20.493], [3.425, 6.426, 14.8], [1.732, 6.742, 24.137], [2.058, 1.49, 25.948], [9.752, 1.497, 25.887], [0.318, 1.662, 22.261], [0.619, 4.992, 24.42], [5.818, 1.769, 16.944], [7.312, 8.496, 25.949], [2.057, 4.99, 25.95], [0.577, 6.885, 19.709], [8.693, 2.722, 18.069], [5.9, 1.396, 22.195], [4.001, 2.602, 17.27], [0.622, 8.491, 24.417], [4.454, 6.747, 23.942], [3.743, 3.527, 21.317], [0.582, 9.48, 17.216], [8.798, 7.919, 14.466], [4.154, 5.869, 16.535], [3.505, 1.642, 18.925], [4.881, 4.898, 20.369], [0.622, 1.491, 24.417], [7.313, 1.494, 25.948], [3.953, 4.516, 18.37], [2.627, 1.262, 21.627], [6.68, 10.216, 21.432], [1.799, 3.162, 21.758], [2.058, 8.493, 25.948], [6.143, 6.551, 19.985], [6.981, 6.745, 24.138], [1.735, 10.242, 24.132], [10.277, 8.546, 18.678], [8.701, 8.234, 21.382], [8.409, 0.632, 21.693], [9.75, 4.997, 25.894], [4.298, 1.559, 20.751], [9.752, 8.493, 25.889], [8.458, 6.743, 25.522], [4.452, 3.25, 23.943], [9.705, 6.746, 23.933], [7.31, 4.995, 25.951], [3.203, 3.241, 25.527], [8.458, 10.243, 25.518], [5.869, 1.494, 24.426], [9.708, 10.246, 23.933], [3.204, 10.241, 25.524], [0.693, 8.501, 22.285], [2.019, 5.461, 18.879], [5.9, 6.684, 16.487], [10.287, 6.711, 21.64], [3.204, 6.741, 25.527], [5.87, 8.495, 24.426], [10.124, 10.29, 21.785], [6.03, 5.109, 22.189], [2.576, 1.771, 16.246], [7.021, 1.905, 18.519], [10.463, 10.149, 19.851], [8.651, 7.84, 17.994], [4.779, 8.543, 13.04], [2.671, 7.274, 12.51], [1.926, 4.052, 14.787], [7.859, 4.485, 14.7], [9.367, 4.404, 12.733], [6.519, 10.349, 14.055], [4.337, 3.981, 15.747], [3.312, 6.074, 20.464], [8.702, 5.612, 21.289], [6.555, 6.728, 14.025], [6.273, 8.471, 18.246], [9.028, 10.407, 14.075], [2.59, 9.155, 15.95], [2.907, 6.978, 17.685], [0.062, 5.887, 14.79], [5.988, 3.057, 19.77], [8.902, 5.27, 16.858], [0.724, 1.772, 18.283], [0.912, 8.463, 14.199], [6.193, 2.708, 14.231], [3.374, 8.382, 21.746], [8.232, 3.155, 21.753]]}, "structure_after_r2SCAN": {"cell_angstrom": [10.5, 10.5, 31.0], "elements": "O Si O O Si Si O O O O O Si O Si O Si O O Si O O O O Si Si O Si O Si O Si O O O Si Si O O Si O O O Si O Si O Si Si Si O O O Si Si O O O Si O O O O O O O Si O O O O O O O O O Hf Hf O O O O O O O O Hf O O O O O O O Hf O O O O O O Hf Hf O O O O Hf O Hf Hf O O O Hf Hf O O O O Hf O O O Hf O Hf O O O Hf Hf Hf O Hf O Hf O Hf Hf Hf Hf O O Hf O O O Ba Ba O Ba O O O O Ba Ba Ba Ba O O O Ba Ba O Ba Ba Ba", "tags": "100000110010011000101101101111001010101110010001001100001110001000001010212211122222122112221212211112211111122111121221112122222222221111221111111111111111111111111111", "positions_angstrom": [[8.29, 9.509, 9.47], [5.124, 1.172, 6.071], [5.323, 3.706, 8.409], [8.865, 1.651, 5.774], [7.66, 2.62, 6.292], [10.136, 1.412, 6.744], [8.251, 1.688, 12.252], [3.075, 2.644, 11.663], [8.237, 4.099, 6.04], [4.528, 6.225, 8.415], [10.102, 9.374, 11.572], [8.641, 9.618, 7.9], [7.549, 8.554, 5.049], [3.23, 1.051, 11.686], [1.593, 9.402, 9.996], [0.167, 6.698, 8.435], [8.772, 8.165, 7.198], [3.753, 8.69, 8.876], [2.893, 9.974, 9.211], [9.89, 0.076, 7.622], [0.972, 3.374, 10.067], [4.376, 0.602, 12.716], [0.75, 8.021, 7.638], [9.667, 7.812, 11.277], [0.677, 10.385, 10.902], [2.434, 0.303, 7.934], [7.159, 8.838, 10.447], [8.046, 7.777, 11.332], [2.273, 3.877, 10.912], [3.296, 4.458, 9.806], [5.025, 7.752, 8.459], [9.002, 6.321, 5.23], [6.401, 1.916, 10.13], [10.246, 2.674, 7.772], [7.577, 2.611, 11.108], [6.013, 2.256, 8.605], [7.407, 0.174, 19.321], [3.163, 4.462, 7.011], [10.235, 2.547, 9.453], [1.839, 4.847, 12.079], [6.41, 9.872, 11.39], [3.552, 1.296, 5.69], [1.809, 5.321, 6.709], [1.707, 0.472, 12.038], [9.44, 5.14, 6.258], [1.423, 5.681, 8.262], [2.34, 0.419, 6.324], [10.294, 7.332, 14.152], [8.935, 7.883, 5.59], [7.305, 10.165, 7.176], [3.629, 0.494, 10.217], [7.019, 3.937, 11.804], [4.047, 4.688, 8.403], [1.264, 8.144, 6.089], [5.156, 1.198, 7.708], [0.493, 4.634, 5.989], [6.158, 7.938, 9.571], [5.56, 9.893, 12.834], [8.864, 3.075, 10.099], [9.471, 5.82, 7.736], [0.996, 1.225, 5.919], [10.416, 8.448, 5.186], [10.253, 6.91, 12.451], [2.024, 6.709, 5.843], [6.22, 2.295, 5.58], [6.49, 9.203, 6.128], [7.465, 2.416, 7.897], [5.609, 8.139, 6.983], [10.242, 7.166, 9.905], [2.268, 9.375, 5.802], [0.008, 1.03, 10.015], [5.518, 10.246, 5.393], [4.753, 4.943, 25.834], [1.46, 4.582, 17.248], [7.238, 10.192, 24.067], [8.713, 3.192, 25.454], [7.36, 6.722, 21.6], [6.322, 8.403, 22.225], [1.528, 3.698, 19.911], [1.988, 3.189, 24.068], [4.756, 8.441, 25.831], [7.235, 3.193, 24.071], [9.96, 3.201, 23.866], [4.756, 1.442, 25.831], [1.025, 4.964, 22.246], [6.123, 4.943, 24.361], [4.713, 10.194, 23.874], [5.115, 10.021, 20.407], [3.462, 6.434, 14.809], [1.988, 6.689, 24.07], [2.313, 1.437, 25.881], [10.008, 1.444, 25.82], [0.575, 1.615, 22.189], [0.874, 4.939, 24.353], [6.03, 1.787, 16.829], [7.567, 8.443, 25.882], [2.312, 4.937, 25.883], [0.767, 6.819, 19.647], [8.933, 2.662, 17.925], [6.143, 1.341, 22.105], [4.208, 2.6, 17.194], [0.878, 8.438, 24.351], [4.709, 6.694, 23.876], [3.987, 3.445, 21.236], [0.715, 9.404, 17.174], [8.812, 7.901, 14.409], [4.274, 5.862, 16.522], [3.773, 1.588, 18.826], [5.125, 4.841, 20.316], [0.878, 1.438, 24.35], [7.568, 1.441, 25.881], [4.154, 4.492, 18.294], [2.855, 1.174, 21.503], [6.929, 10.167, 21.361], [2.04, 3.109, 21.705], [2.313, 8.44, 25.882], [6.384, 6.49, 19.914], [7.237, 6.692, 24.072], [1.99, 10.19, 24.065], [10.431, 8.488, 18.661], [8.952, 8.171, 21.29], [8.664, 0.568, 21.595], [10.006, 4.944, 25.827], [4.528, 1.483, 20.673], [10.008, 8.44, 25.822], [8.714, 6.69, 25.455], [4.708, 3.197, 23.876], [9.961, 6.693, 23.866], [7.566, 4.942, 25.884], [3.458, 3.188, 25.46], [8.714, 10.19, 25.452], [6.125, 1.441, 24.36], [9.964, 10.193, 23.866], [3.46, 10.188, 25.457], [0.937, 8.446, 22.216], [2.213, 5.428, 18.879], [5.982, 6.727, 16.41], [10.518, 6.651, 21.603], [3.46, 6.688, 25.46], [6.126, 8.442, 24.359], [10.384, 10.246, 21.731], [6.254, 5.057, 22.112], [2.754, 1.794, 16.188], [7.247, 1.893, 18.405], [10.706, 10.104, 19.794], [8.805, 7.78, 17.968], [4.84, 8.48, 12.956], [2.672, 7.243, 12.557], [2.041, 4.045, 14.812], [7.979, 4.412, 14.692], [9.466, 4.34, 12.783], [6.52, 10.334, 14.024], [4.496, 4.0, 15.656], [3.542, 6.012, 20.42], [8.938, 5.545, 21.259], [6.596, 6.608, 13.978], [6.416, 8.455, 18.226], [9.029, 10.373, 14.109], [2.722, 9.06, 15.937], [3.094, 6.991, 17.692], [0.132, 5.904, 14.775], [6.255, 3.069, 19.654], [9.077, 5.228, 16.894], [0.961, 1.689, 18.275], [0.925, 8.479, 14.158], [6.262, 2.666, 14.206], [3.618, 8.322, 21.715], [8.456, 3.093, 21.709]]}, "run_times": ["melt and quench of 2 cells with the learned potential PET-MAD, 64 runs (168 atoms): 2,013 to 5,289 s each on 4 vCPUs (AMD EPYC, Intel Xeon).", "r²SCAN relaxation, 127 runs (168 atoms): 137 to 1,746 s each on 16 vCPUs (AMD EPYC, Intel Xeon).", "HSE06 single point, 4 runs (168 atoms): 495 to 1,125 s each on 16 vCPUs (AMD EPYC, Intel Xeon).", "r²SCAN relaxation (168 atoms): 643 s on 16 vCPUs (AMD EPYC)."]}